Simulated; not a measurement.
{"formula": "YFeO3", "space_group": "P6_3/mmc", "property": "Bader charges", "method": {"name": "r²SCAN+U (U = 2.5 eV on Fe), with Bader's analysis of the density", "program": "our DFT code", "known_error": "In our tests on over 100 crystals, our DFT code's and VASP's mean charges of an element differed by 0.01 e in the median, and by about 0.3 e at most, in perchlorates, where our DFT code's match a calculation with all the electrons."}, "notes": ["Sites are numbered by element in the order of the structure's list, and are given only where an element's atoms differ by 0.05 e or more.", "A Bader charge is not an oxidation state: in a salt it's usually smaller, and in an alloy it also counts how the atoms share the space.", "Our own script averages the atoms' charges, and gives any maximum of the density on a bond between two like atoms of a non-metal or metalloid to those atoms.", "The remaining notes are on the crystal's structure and ground state.", "In our tests on oxides, the gap in r²SCAN with a U missed measured ones by 0.5 eV on average, and was about as often too wide as too narrow.", "r²SCAN+U can choose the wrong magnetic order, or give one to a crystal that really has none."], "caution": "The crystal's structure or ground state is in some doubt; see the notes after the results.", "values": {"mean_charges_e": {"Y": 2.25, "Fe": 1.87, "O": -1.37}, "charges_of_unlike_sites_e": {"O1": -1.32, "O2": -1.4}, "mean_basin_volumes_Å3": {"Y": 12.0, "Fe": 9.1, "O": 14.0}}, "structure": {"cell": {"a": 3.526, "c": 11.719}, "sites": [["Y", "2a", 0, 0, 0], ["Fe", "2c", "1/3", "2/3", 0.25], ["O", "2b", 0, 0, 0.25], ["O", "4f", "1/3", "2/3", 0.0856]], "relaxed_in": "r²SCAN+U (U = 2.5 eV on Fe)", "starting_structure": "a calculated one from the Materials Cloud three-dimensional crystals database, as copied in the data set Massive Atomic Diversity"}, "ground_state": {"method": "r²SCAN+U", "program": "our DFT code", "energy_above_hull_meV_per_atom": 43, "magnetic_order": "antiferromagnetic"}, "notes_on_the_results": {"notes": ["The remaining notes are on the crystal's structure and ground state.", "The crystal lies 43 meV per atom above another structure of this formula, a measured one (COD 2101386) in space group Pnma.", "A non-collinear magnetic order, of which none was calculated, is likely to be lower.", "In its magnetic order, a distortion shifts atoms by up to 0.03 Å, which is averaged out in the structure that is given."]}, "run_times": {"this_property": ["Our DFT code, r²SCAN+U single point with Bader charges (20 atoms, 162 k-points, spin-polarised): 27 s on 16 vCPUs (AMD EPYC)."]}}